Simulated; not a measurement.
{"formula": "Lu2SiO5", "space_group": "C2/c", "property": "spin–orbit splittings at the band edges", "method": {"name": "r²SCAN with spin–orbit coupling", "program": "dft", "known_error": "In our tests on 11 semiconductors with no atom heavier than tellurium, r²SCAN's split-off energies were typically 5% under the measured ones (in Carrier and Wei, arXiv:cond-mat/0403409), while its gaps are usually too narrow, and its spin splittings have had only one test against measurement (Sakano et al., arXiv:1205.3005)."}, "notes": ["The bands, and so the gap, were made self-consistent with spin–orbit coupling, with no atom moved.", "The crystal has an inversion, which with time reversal keeps every level twofold, so no band's spins are split.", "r²SCAN puts lutetium's filled 4f level too high, so it may form the valence top here or mix into it, where a real crystal's doesn't.", "The remaining notes are on the crystal's structure and ground state.", "The gap in r²SCAN is typically 20 to 30% too narrow, by our tests."], "structure": {"cell": {"a": 14.257, "b": 6.641, "c": 10.224, "beta": 122.17}, "sites": [["Lu", "8f", 0.0371, 0.2438, 0.4674], ["Lu", "8f", 0.1408, 0.1225, 0.8371], ["Si", "8f", 0.1823, 0.4077, 0.3067], ["O", "8f", 0.0178, 0.0969, 0.8977], ["O", "8f", 0.0888, 0.4919, 0.1368], ["O", "8f", 0.1203, 0.2108, 0.3249], ["O", "8f", 0.2018, 0.15, 0.6769], ["O", "8f", 0.202, 0.4282, 0.9367]], "relaxed_in": "r²SCAN", "starting_structure": "a measured one from the Crystallography Open Database"}, "values": {"r²SCAN_gap_without_the_coupling_eV": 5.03, "r²SCAN_gap_with_the_coupling_eV": 4.9, "valence_top_at": "Γ", "conduction_bottom_at": "Γ", "valence_spin_splitting_meV": 0, "valence_spin_splitting_coefficient_α_eV_Å": 0, "conduction_spin_splitting_meV": 0, "conduction_spin_splitting_coefficient_α_eV_Å": 0}, "measured": ["Measured: optical gap 6.6 eV (8 K)."], "ground_state": {"method": "r²SCAN", "program": "dft", "energy_above_hull_meV_per_atom": 0, "magnetic_order": "none"}, "notes_on_the_results": {"notes": ["Without the coupling, neither edge is a threefold level that lies clear of the other bands, so no split-off energy is given.", "The remaining notes are on the crystal's structure and ground state.", "An estimate puts this formula's other structure higher. It rests on a stored DFT result in the DFT code's r²SCAN."]}, "run_times": {"this_property": ["r²SCAN+SOC single point with band energies (32 atoms, 30 k-points, with a search for the band edges): 23 min on 16 vCPUs (AMD EPYC)."]}}